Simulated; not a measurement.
{"formula": "CsSc2F7", "space_group": "Cmmm", "property": "orbital make-up of the electronic states", "method": {"name": "r²SCAN, with Löwdin's projections of the states", "program": "our DFT code", "known_error": "In our tests on 61 crystals, our DFT code and VASP agreed within 0.05 eV on a centre and 1 point on a share nine times in ten, but another choice of orbitals often changes a share by 10 to 60% of itself, and typically moves a centre by 0.1 eV, or by 0.3 for an early metal's d and 0.7 for a metal's p."}, "notes": ["Our DFT code projects the states on free atoms' orbitals, made orthogonal by Löwdin's method, and our own script averages over energy, so counts and shares are approximate.", "A shell's centre is the mean energy of the middle 80% of its filled states, over all its element's atoms, and its marks are the means around their 10% and 90% points. Its count includes its share of the bonds, so a formally empty shell has one too.", "What a shell has below the lowest energy that is counted, as in the 2s bands of N, O and F, is left out, so its count can be short.", "Energies are from the valence-band top, and states are counted down to −12 eV, or −17 for Cs 5p. A shell may have gaps between its marks, so its centre is a mean and needn't be a level. Weight in a distant band can pull a mark far out, and the centre too.", "The shares of the highest filled and the lowest empty state are means over any states that are degenerate with them. Those within 0.3 eV can differ, since a flatter band nearby can outweigh that state.", "The rest of the states lies in shells that aren't named, such as most elements' outer s, or in no orbital, as between the atoms. Most metals' empty p shells aren't projected on, so their neighbours' counts and shares take in part of that weight.", "The empty d shell of Cs isn't projected on, so the other atoms' shares take in part of that weight.", "The d shell of Sc is wide enough to take in part of the neighbours' states, so its weight in the filled states can be too high.", "These states are calculated without spin–orbit coupling, which would split Cs 5p.", "The remaining notes are on the crystal's structure and ground state.", "The gap of a halide in r²SCAN is typically 25 to 35% too narrow, by our tests."], "structure": {"cell": {"a": 6.512, "b": 11.096, "c": 4.116}, "sites": [["Cs", "2a", 0, 0, 0], ["Sc", "4j", 0, 0.31, 0.5], ["F", "2c", 0.5, 0, 0.5], ["F", "4i", 0, 0.3052, 0], ["F", "8q", 0.1903, 0.1515, 0.5]], "relaxed_in": "r²SCAN", "starting_structure": "a calculated one, made by putting other elements into a structure from the Materials Project or the Crystallography Open Database and relaxing it with the learned potential PET-OMat"}, "values": {"filled_shells": {"Cs 5p": {"electrons_per_atom": 5.9, "centre_eV": -3.66, "lower_mark_eV": -4.3, "upper_mark_eV": -1.4}, "Sc 3d": {"electrons_per_atom": 1.0, "centre_eV": -2.45, "lower_mark_eV": -3.6, "upper_mark_eV": -1.2}, "F 2p": {"electrons_per_atom": 5.6, "centre_eV": -1.7, "lower_mark_eV": -3.2, "upper_mark_eV": -0.4}}, "shares_within_0.3_eV_of_the_valence_band_top_percent": {"F 2p": 93, "Sc 3d": 2, "the rest": 5}, "shares_within_0.3_eV_of_the_conduction_band_bottom_percent": {"Sc 3d": 97, "F 2p": 2}, "shares_of_the_highest_filled_state_percent": {"F 2p": 91, "Sc 3d": 1, "the rest": 8}, "shares_of_the_lowest_empty_state_percent": {"Sc 3d": 99, "F 2p": 1}}, "ground_state": {"method": "r²SCAN", "program": "our DFT code", "energy_above_hull_meV_per_atom": 8, "magnetic_order": "none"}, "notes_on_the_results": {"notes": ["The highest energy at which Cs 5p holds most of the states is −3.68 eV, with no empty range between that and the next filled states."]}, "run_times": {"this_property": ["Our DFT code, r²SCAN single point with density of states (10 atoms, 150 k-points, 1,400-point k-mesh for the density of states): 20 s on 16 vCPUs (Intel Xeon)."]}}